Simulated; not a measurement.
{"formula": "ZrCo6Si6", "space_group": "P6/mmm", "property": "magnetic ground state among collinear orders", "method": {"name": "r²SCAN", "program": "dft", "known_error": "On metals with no moment on V to Ni or in an f shell in our tests, it told rightly whether a magnet has a net moment or is an antiferromagnet in 4 of 7, gave moments to 7 of 18 that have no magnetic order, and made weak magnets' moments several times too large. Its competing phases and elements may have used any of our builds. Put on one zero, their energies agreed within 0.13 meV per atom in nine of ten, but about one magnetic run in fifty ended in another state."}, "notes": ["The moments are spins alone, and a site's is that within a sphere whose radius is about 0.4 of its atom's shortest bond.", "r²SCAN puts the magnetic metals Cr, Fe and Co too low in energy beside many of their compounds, so one that has been made can seem unstable, most of all where that element is among its competing phases."], "caution": "Some of these results are doubtful; see the notes after them.", "structure": {"cell": {"a": 4.865, "c": 7.471}, "sites": [["Zr", "1a", 0, 0, 0], ["Co", "6i", 0.5, 0, 0.2512], ["Si", "2c", "1/3", "2/3", 0], ["Si", "2d", "1/3", "2/3", 0.5], ["Si", "2e", 0, 0, 0.3442]], "relaxed_in": "r²SCAN", "starting_structure": "a guess, made by putting other elements into a structure that a learned potential had relaxed, and scaling its cell"}, "values": {"magnetic_order": "antiferromagnetic", "kind_of_order_is_decided_in_this_method": true, "net_moment_μB_per_formula_unit": 0.0, "site_moments_μB": {"Zr": [0.16, -0.16], "Co": [0.06, -0.06]}, "list_of_orders": [{"order": "the ground state's order (spins opposed in all of the Zr–Zr pairs at 7.47 Å)", "energy_meV_per_magnetic_atom": -6.3}, {"order": "parallel spins (0.1 μB on Zr)", "energy_meV_per_magnetic_atom": 0}, {"order": "no moments", "energy_meV_per_magnetic_atom": 3.3}]}, "ground_state": {"method": "r²SCAN", "program": "dft", "energy_above_hull_meV_per_atom": 120}, "notes_on_the_results": {"notes": ["By their coarse meshes of k-points, the list's energies can be several meV off.", "Spins are parallel out to 4.87 Å, and opposed in all of the Zr–Zr pairs at 7.47 Å and in none at 8.43 Å. The spins form alternating (001) layers, 7.5 Å apart. DFT often gives a metal weak moments that the real one lacks, so this one's may not be real.", "This is the lowest state found from seven collinear starts. The list's distances and energies, per Zr, are from rougher runs with fewer k-points, on the structure relaxed from parallel spins. With the full k-points, and relaxed only where that promised a gain, this state lies 5.2 meV per Zr below parallel spins. Relaxing this order promised next to no gain, so its structure is the one to which the parallel start relaxed."]}}